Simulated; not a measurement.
{"material": "amorphous Ge₈₇Si₁₃ oxide", "family": "optical oxide films and glasses", "design": {"base": "Ge", "second": "Si", "second_percent": 13, "third": null, "third_percent": 0, "fourth": null, "fourth_percent": 0}, "nominal_atomic_percent": {"Ge": 29.0, "O": 66.67, "Si": 4.33}, "method": "One cell of this glass, which learned potentials quenched from the melt and DFT then relaxed. One cell's values scatter about the glass's. Springs kept the hot anions from pairing. So fast a quench leaves more disorder than a real glass has, and the composition may really crystallise or unmix. VASP then calculated the cells in r²SCAN+rVV10 at one k-point, without spin. A cell counts as relaxed if no force is over 0.15 eV/Å. A learned potential proposes how the ions follow a strain or a field, and directions in which it slides are pinned. That can leave one cell's modulus a fifth too high. The moduli are Voigt's averages, an upper bound. Neighbours are counted within 1.32 times the cation's usual distance to its three nearest anions, and their means are over the cations. The mean bond length averages each kind of bond's median. The formation energy is from the elements' crystals and molecules, whose runs had their own cutoff and k-meshes, with no correction. The electrons' responses are plain r²SCAN's. The spectrum is of independent electrons on a finer mesh, with the empty bands raised by HSE06's shift. Tauc's line is fitted where α is 30,000 to 200,000 per cm, and no gap is given where it ends well below the cells' lowest transitions. The index is at 633 nm, from ε∞ in a finite field, with that spectrum's dispersion.", "check_against_measurements": {"summary": "Against measurements on dense films and bulk glasses of oxides and oxynitrides, this method's mean error, and its root-mean-square error in a change, were: density 1% low and 5% (45 cases); Young's modulus 18% low and 21% (29 cases); index 1% high and 3% (34 cases); dielectric constant κ 3% low and 37% (76 cases); Tauc gap 13% low and 23% (31 cases, and 1 with no value). Over amorphous materials of all sorts, they were 1% high and 2% for 50 bond lengths, and 1% high and 13% for 53 coordination numbers. No formation energy or thermal conductivity was compared.", "properties": {"density": {"bar": "met", "least_change_taken_as_resolved": "12%"}, "Young's modulus": {"bar": "missed, with an error in a change of 21% (23% among films), against a bar of 11% and 64% for predicting no change", "least_change_taken_as_resolved": "26%"}, "refractive index": {"bar": "missed, with an error in a change of 4.1% among films, against a bar of 3.5% and 19% for predicting no change", "least_change_taken_as_resolved": "7%"}, "dielectric constant κ": {"bar": "missed, with an error in a change of 37% (45% among films), against a bar of 15% and 90% for predicting no change", "least_change_taken_as_resolved": "57%"}, "Tauc gap": {"bar": "missed, with an error in a change of 23%, against a bar of 9% and 39% for predicting no change", "least_change_taken_as_resolved": "26%"}, "mean bond length": {"bar": "missed, with an error in a change of 2.7% among films, against a bar of 2% and 22% for predicting no change", "least_change_taken_as_resolved": "4%"}, "mean coordination number": {"bar": "missed, with an error in a change of 13% (15% among films), against a bar of 10% and 69% for predicting no change", "least_change_taken_as_resolved": "17%"}}}, "atoms_in_the_cell": {"Ge": 29, "O": 66, "Si": 4}, "density_g_per_cm3": 3.476, "youngs_modulus_gpa": 42.874, "mean_coordination": 4.0, "mean_bond_length_angstrom": 1.738, "formation_energy_ev_per_atom": -1.862, "static_dielectric_constant": 5.282, "refractive_index": 1.607, "tauc_gap_ev": 5.072, "bulk_modulus_gpa": 27.201, "shear_modulus_gpa": 17.326, "electronic_dielectric_constant": 2.534, "hse06_gap_between_levels_at_gamma_ev": 5.218, "failures": [], "structure_from_the_learned_potential": {"cubic_cell_side_angstrom": 11.768, "positions_angstrom": {"Ge": [[3.86, 9.077, 4.405], [3.366, 2.473, 1.066], [9.893, 8.621, 2.908], [4.09, 1.46, 9.782], [8.302, 11.216, 9.318], [2.82, 5.2, 8.001], [3.495, 10.622, 11.405], [10.498, 11.074, 0.942], [6.027, 10.354, 7.344], [11.464, 3.936, 3.482], [0.624, 7.395, 8.254], [10.826, 11.215, 7.478], [7.978, 7.866, 7.049], [4.455, 8.366, 1.44], [6.956, 5.109, 6.962], [8.538, 3.661, 1.7], [5.203, 4.112, 9.669], [0.787, 5.004, 0.703], [7.087, 5.039, 4.001], [9.685, 4.385, 5.733], [9.716, 6.402, 0.564], [11.56, 1.91, 5.704], [2.788, 2.343, 6.784], [4.46, 0.18, 5.028], [10.69, 8.279, 5.855], [6.75, 8.369, 3.393], [0.559, 1.8, 0.472], [3.447, 8.159, 7.3], [3.833, 5.392, 0.424]], "O": [[10.062, 3.439, 2.54], [0.336, 11.137, 8.688], [4.789, 1.917, 1.833], [6.631, 6.817, 6.75], [1.246, 5.763, 8.53], [11.179, 0.854, 1.388], [6.409, 0.133, 0.967], [8.14, 0.522, 10.668], [4.001, 8.963, 11.629], [3.36, 8.765, 2.768], [9.137, 7.481, 5.803], [0.322, 2.395, 4.099], [6.641, 11.099, 8.796], [9.179, 7.537, 11.14], [0.067, 7.218, 6.603], [8.175, 2.176, 0.883], [1.891, 1.744, 1.616], [4.649, 9.343, 7.726], [0.22, 3.465, 0.083], [5.571, 2.399, 9.783], [5.622, 9.012, 4.592], [10.469, 9.578, 7.001], [11.232, 4.857, 4.991], [7.454, 9.498, 6.8], [9.016, 9.679, 9.715], [3.496, 4.24, 9.284], [11.248, 0.204, 5.96], [5.639, 11.687, 6.288], [11.157, 7.934, 9.368], [0.71, 1.105, 10.643], [9.392, 0.188, 8.159], [8.814, 11.313, 1.221], [8.66, 7.396, 8.576], [5.308, 0.035, 3.484], [8.702, 4.811, 7.122], [2.997, 4.089, 6.65], [0.781, 4.864, 2.474], [7.061, 3.957, 2.627], [1.838, 10.51, 10.896], [6.084, 8.865, 1.843], [11.389, 6.172, 0.175], [8.775, 5.005, 4.382], [11.075, 8.594, 4.205], [2.184, 5.719, 11.652], [3.363, 1.466, 8.196], [1.982, 8.524, 8.215], [3.301, 10.639, 4.97], [5.22, 4.994, 11.177], [6.328, 4.671, 8.498], [10.014, 2.683, 6.059], [3.577, 1.653, 5.362], [3.21, 2.228, 11.102], [9.568, 7.065, 2.18], [4.476, 6.646, 1.401], [8.742, 4.951, 0.521], [6.297, 4.419, 5.467], [3.14, 8.002, 5.574], [3.92, 6.544, 7.788], [4.338, 11.551, 10.195], [3.865, 11.29, 1.236], [3.427, 4.127, 1.549], [6.604, 6.634, 3.52], [11.021, 10.724, 11.083], [10.828, 9.628, 1.837], [1.053, 2.191, 6.877], [8.318, 9.128, 3.518]], "Si": [[7.869, 0.642, 0.489], [5.121, 0.343, 1.902], [0.548, 11.298, 10.286], [9.557, 8.158, 9.693]]}}, "structure_relaxed_by_dft": {"cubic_cell_side_angstrom": 11.608, "positions_angstrom": {"Ge": [[3.847, 8.862, 4.453], [3.242, 2.303, 1.017], [9.864, 8.525, 2.878], [4.203, 1.217, 9.676], [8.223, 11.221, 9.107], [2.731, 5.039, 8.118], [3.429, 10.343, 11.248], [10.289, 10.972, 0.893], [5.996, 10.226, 7.261], [11.175, 4.136, 3.353], [0.623, 7.299, 8.274], [10.706, 11.062, 7.246], [7.868, 7.685, 7.037], [4.45, 8.167, 1.506], [6.526, 5.073, 6.759], [8.318, 3.766, 1.49], [5.106, 3.958, 9.577], [0.862, 5.085, 0.648], [6.873, 4.872, 3.848], [9.353, 4.246, 5.66], [9.583, 6.389, 0.495], [11.474, 1.973, 5.661], [2.94, 2.266, 6.688], [4.494, 0.136, 4.9], [10.557, 8.027, 5.787], [6.798, 8.295, 3.428], [0.459, 1.862, 0.367], [3.48, 7.973, 7.359], [3.878, 5.379, 0.359]], "O": [[9.946, 3.753, 2.157], [0.351, 10.941, 8.481], [4.58, 1.806, 1.974], [6.36, 6.806, 6.922], [1.168, 5.646, 8.625], [10.805, 1.008, 1.239], [6.216, 0.191, 0.763], [8.142, 0.682, 10.466], [3.91, 8.674, 11.523], [3.332, 8.509, 2.827], [8.964, 7.285, 5.727], [0.175, 2.618, 4.055], [6.552, 11.181, 8.618], [9.044, 7.691, 11.096], [0.07, 7.013, 6.633], [7.983, 2.176, 0.923], [1.717, 1.705, 1.593], [4.642, 9.217, 7.724], [0.422, 3.547, 11.529], [5.561, 2.306, 9.98], [5.615, 8.798, 4.642], [10.331, 9.419, 6.823], [10.623, 5.101, 4.739], [7.444, 9.357, 6.82], [8.8, 9.631, 9.465], [3.34, 4.01, 9.404], [11.059, 0.262, 5.73], [5.7, 11.498, 6.118], [11.044, 7.988, 9.343], [0.559, 1.121, 10.392], [9.319, 0.284, 7.928], [8.583, 11.114, 1.144], [8.651, 7.233, 8.523], [5.366, 11.473, 3.384], [8.286, 4.852, 6.902], [2.98, 4.029, 6.693], [0.801, 4.967, 2.427], [6.764, 4.188, 2.25], [1.775, 10.376, 10.742], [6.069, 8.741, 1.881], [11.241, 6.161, 0.049], [8.255, 3.879, 4.341], [11.044, 8.325, 4.159], [2.253, 5.945, 11.548], [3.644, 1.362, 8.025], [1.999, 8.398, 8.219], [3.295, 10.462, 4.942], [5.261, 5.11, 10.884], [5.873, 4.137, 8.043], [10.142, 2.866, 6.384], [3.705, 1.676, 5.207], [3.127, 1.717, 10.975], [9.521, 6.961, 2.157], [4.609, 6.436, 1.518], [8.521, 5.01, 0.256], [5.792, 4.601, 5.222], [3.168, 7.776, 5.638], [3.881, 6.366, 7.958], [4.38, 11.115, 10.0], [3.783, 11.005, 1.244], [3.317, 4.005, 1.258], [7.06, 6.59, 3.679], [10.809, 10.548, 10.885], [10.777, 9.638, 1.893], [1.23, 1.956, 6.75], [8.328, 9.135, 3.507]], "Si": [[7.721, 0.677, 0.417], [5.035, 0.259, 1.849], [0.494, 11.137, 10.083], [9.433, 8.165, 9.6]]}}, "run_times": ["melt and quench on the learned potential PET-MAD-S 1.6 (with VASP's single points, to correct its pressure), 6 runs (99 to 102 atoms): 10,049 to 11,027 s each on 4 vCPUs (AMD EPYC).", "r²SCAN+rVV10 relaxation in VASP, 6 runs (99 to 102 atoms): 1,121 to 4,394 s each on 16 vCPUs (AMD EPYC).", "r²SCAN response to a field in VASP, 4 runs (99 to 102 atoms): 1,558 to 3,139 s each on 16 vCPUs (AMD EPYC, Intel Xeon).", "r²SCAN+rVV10 force constants in VASP, 4 runs (99 to 102 atoms): 1,219 to 1,923 s each on 16 vCPUs (AMD EPYC, Intel Xeon).", "r²SCAN+rVV10 elastic constants in VASP, 6 runs (99 to 102 atoms): 2,292 to 4,083 s each on 16 vCPUs (AMD EPYC, Intel Xeon).", "HSE06 levels in VASP, 4 runs (99 to 102 atoms): 271 to 436 s each on 16 vCPUs (AMD EPYC, Intel Xeon).", "r²SCAN optical spectrum in VASP, 4 runs (99 to 102 atoms): 1,142 to 1,903 s each on 16 vCPUs (AMD EPYC, Intel Xeon)."]}